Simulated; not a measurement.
{"formula": "NaTl2F7", "space_group": "R-3m", "property": "electric field gradients and quadrupole couplings", "method": {"name": "r²SCAN", "program": "dft", "known_error": "In our tests on 74 crystals, 83 quadrupole couplings of various elements lay typically 10% from the measured ones, and within 25% four times in five, though small ones can be far off."}, "notes": ["The gradients are for atoms at rest. Vzz is the tensor's principal value of largest size. A coupling is the size of eQVzz/h, for the isotope's tabulated quadrupole moment Q (Stone, IAEA, INDC(NDS)-0833, 2021). A site's number counts its element's sites in the structure's order.", "Spin–orbit coupling is left out, which can move the gradients at and beside Tl. In our tests it moved some heavy elements' by next to nothing, and Bi's in Bi₂Se₃ by over half.", "We haven't compared a gradient at Tl with measurement, so the known error doesn't cover it.", "The remaining notes are on the crystal's structure and ground state.", "The gap of a halide in r²SCAN is typically 25 to 35% too narrow, by our tests."], "values": {"sites": {"Na": {"Vzz_1e21_V_per_m2": 0.022, "asymmetry": 0.0, "Vzz_axis": "along c (towards a neighbouring F)", "isotope": "23Na", "quadrupole_coupling_size_MHz": 0.056, "highest_NQR_line_MHz": 0.028}, "Tl": {"Vzz_1e21_V_per_m2": -18.4, "asymmetry": 0.0}, "F1": {"Vzz_1e21_V_per_m2": 20.5, "asymmetry": 0.0}, "F2": {"Vzz_1e21_V_per_m2": -5.17, "asymmetry": 0.0}, "F3": {"Vzz_1e21_V_per_m2": -8.13, "asymmetry": 0.0}, "F4": {"Vzz_1e21_V_per_m2": 13.4, "asymmetry": 0.0}}}, "structure": {"cell": {"a": 3.924, "c": 30.933}, "sites": [["Na", "3a", 0, 0, 0], ["Tl", "6c", 0, 0, 0.4309], ["F", "3b", 0, 0, 0.5], ["F", "6c", 0, 0, 0.0781], ["F", "6c", 0, 0, 0.2185], ["F", "6c", 0, 0, 0.363]], "relaxed_in": "r²SCAN", "starting_structure": "a calculated one from the Alexandria database"}, "ground_state": {"method": "r²SCAN", "program": "dft", "energy_above_hull_meV_per_atom": 28, "magnetic_order": "none"}, "run_times": {"this_property": ["r²SCAN single point with electric field gradients (10 atoms, 392 k-points): 12 s on 4 vCPUs (Intel Xeon)."]}}